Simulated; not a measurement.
{"formula": "Cs6TlAs3", "space_group": "P2_1/m", "property": "electric field gradients and quadrupole couplings", "method": {"name": "r²SCAN+rVV10", "program": "dft", "known_error": "In our tests on 74 crystals, 83 quadrupole couplings of various elements lay typically 10% from the measured ones, and within 25% four times in five, though small ones can be far off."}, "notes": ["The gradients are for atoms at rest. Vzz is the tensor's principal value of largest size. A coupling is the size of eQVzz/h, for the isotope's tabulated quadrupole moment Q (Stone, IAEA, INDC(NDS)-0833, 2021). A site's number counts its element's sites in the structure's order.", "Spin–orbit coupling is left out, which can move the gradients at and beside Tl. In our tests it moved some heavy elements' by next to nothing, and Bi's in Bi₂Se₃ by over half.", "We haven't compared a gradient at Tl with measurement, so the known error doesn't cover it.", "The remaining notes are on the crystal's structure and ground state.", "Without spin–orbit coupling, a narrow gap in r²SCAN+rVV10 of a compound of Sb, Te, Hg or Tl can be too wide as well as too narrow."], "structure": {"cell": {"a": 10.456, "b": 6.303, "c": 12.211, "beta": 101.53}, "sites": [["Cs", "2e", 0.0375, 0.25, 0.0751], ["Cs", "2e", 0.0558, 0.25, 0.454], ["Cs", "2e", 0.3718, 0.25, 0.9851], ["Cs", "2e", 0.3816, 0.25, 0.3261], ["Cs", "2e", 0.4089, 0.25, 0.6378], ["Cs", "2e", 0.7415, 0.25, 0.2161], ["Tl", "2e", 0.829, 0.25, 0.7223], ["As", "2e", 0.0868, 0.25, 0.7722], ["As", "2e", 0.6849, 0.25, 0.883], ["As", "2e", 0.7088, 0.25, 0.5075]], "relaxed_in": "r²SCAN+rVV10", "starting_structure": "a guess, made by putting other elements into another crystal's structure, and relaxing or resizing it with learned potentials"}, "values": {"sites": {"Cs1": {"Vzz_1e21_V_per_m2": 2.45, "asymmetry": 0.33, "isotope": "133Cs", "quadrupole_coupling_size_MHz": 0.203, "highest_NQR_line_MHz": 0.043}, "Cs2": {"Vzz_1e21_V_per_m2": -1.62, "asymmetry": 0.41, "isotope": "133Cs", "quadrupole_coupling_size_MHz": 0.135, "highest_NQR_line_MHz": 0.028}, "Cs3": {"Vzz_1e21_V_per_m2": 4.81, "asymmetry": 0.02, "isotope": "133Cs", "quadrupole_coupling_size_MHz": 0.399, "highest_NQR_line_MHz": 0.086}, "Cs4": {"Vzz_1e21_V_per_m2": 11.1, "asymmetry": 0.66, "isotope": "133Cs", "quadrupole_coupling_size_MHz": 0.92, "highest_NQR_line_MHz": 0.188}, "Cs5": {"Vzz_1e21_V_per_m2": -6.46, "asymmetry": 0.25, "isotope": "133Cs", "quadrupole_coupling_size_MHz": 0.536, "highest_NQR_line_MHz": 0.114}, "Cs6": {"Vzz_1e21_V_per_m2": 11.7, "asymmetry": 0.4, "isotope": "133Cs", "quadrupole_coupling_size_MHz": 0.972, "highest_NQR_line_MHz": 0.205}, "Tl": {"Vzz_1e21_V_per_m2": 54.1, "asymmetry": 0.12}, "As1": {"Vzz_1e21_V_per_m2": 17.8, "asymmetry": 0.64, "Vzz_axis": "towards a neighbouring Tl", "isotope": "75As", "quadrupole_coupling_size_MHz": 134, "highest_NQR_line_MHz": 71.4}, "As2": {"Vzz_1e21_V_per_m2": 17.4, "asymmetry": 0.41, "Vzz_axis": "towards a neighbouring Tl", "isotope": "75As", "quadrupole_coupling_size_MHz": 131, "highest_NQR_line_MHz": 67.3}, "As3": {"Vzz_1e21_V_per_m2": 18.9, "asymmetry": 0.51, "Vzz_axis": "towards a neighbouring Tl", "isotope": "75As", "quadrupole_coupling_size_MHz": 142, "highest_NQR_line_MHz": 73.9}}}, "ground_state": {"method": "r²SCAN+rVV10", "program": "dft", "energy_above_hull_meV_per_atom": 0, "magnetic_order": "none"}, "notes_on_the_results": {"notes": ["By Löwdin's projections, As1's p orbital along the axis of Vzz holds 1.08 electrons, and the two across it 1.36 each on average; As2's p orbital along the axis of Vzz holds 1.08 electrons, and the two across it 1.37 each on average; As3's p orbital along the axis of Vzz holds 1.07 electrons, and the two across it 1.37 each on average. These counts move charge from anions to cations, so they compare only between sites with like neighbours, and to about 0.03 electron. In our tests such counts followed large changes of a gradient, but not always those of about 10%."]}, "run_times": {"this_property": ["r²SCAN+rVV10 single point with electric field gradients (20 atoms, 48 k-points): 25 s on 16 vCPUs (Intel Xeon).", "r²SCAN+rVV10 single point (20 atoms, 48 k-points): 34 s on 16 vCPUs (Intel Xeon).", "Together these used 16 vCPU-minutes."]}}